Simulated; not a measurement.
{"formula": "YAuSi2", "space_group": "Cmcm", "property": "relaxed structure and formation energy", "method": {"name": "r²SCAN", "program": "our DFT code", "known_error": "On alloys and other crystals with few anions or none in our tests, it missed measured formation enthalpies by 0.05 eV per atom and volumes by 1.5% on average. Its competing phases and elements may have used any of our builds. Put on one zero, their energies agreed within 0.13 meV per atom in nine of ten, but about one magnetic run in fifty ended in another state."}, "notes": ["A learned potential took the relaxation's first steps, and DFT finished it. No distortion of lower symmetry was looked for, except any that an order of spins or orbitals brings, so the crystal may be unstable against one.", "The values with spin–orbit coupling rest on a further run, with no atom moved. All the others leave it out. In our tests on six compounds, our DFT code and VASP differed by 0.01 eV per atom on average in the coupling's effect on the formation energy.", "The hull is built from a list of measured and predicted phases of these elements, in the same method. Most of those were relaxed by a learned potential and then loosely by DFT, which in a few left the potential's cell as it was.", "In our tests the cohesive energies of 22 transition metals missed by 0.4 eV per atom on average, and a compound carries its elements' errors in proportion.", "The states at the Fermi level are averaged over about 0.1 eV.", "A label such as Si1 counts that element's sites, in the structure's order.", "The formation energy is relative to hcp Y (ferromagnetic in r²SCAN, unlike the real metal; the moments lower that metal by about 40 meV per Y atom), fcc Au and diamond Si.", "Our list of phases has no other structure of this formula, so none was compared."], "values": {"formation_energy_eV_per_atom": -0.586, "energy_above_hull_meV_per_atom": 107, "cohesive_energy_eV_per_atom": 4.81, "band_gap_eV": 0.0, "states_at_fermi_level_per_eV_per_atom": 0.26, "unenhanced_sommerfeld_coefficient_mJ_per_K2_per_mol_of_atoms": 0.6, "density_g_per_cm3": 7.57, "volume_Å3_per_atom": 18.76, "magnetic_order": "none", "formation_energy_with_spin_orbit_eV_per_atom": -0.6, "band_gap_with_spin_orbit_eV": 0.0, "states_at_fermi_level_with_spin_orbit_per_eV_per_atom": 0.25, "dimensions_of_bonding": 3, "is_polar": false, "nearest_neighbours_Å": {"Si–Si": 2.29, "Au–Si": 2.49, "Y–Si": 3.02}, "neighbours": {"Y": "10 Si (2 at 3.02, 4 at 3.18 and 4 at 3.20 Å) and 4 Au (2 at 3.28 and 2 at 3.40 Å)", "Au": "4 Si (2 at 2.49 and 2 at 2.59 Å), 4 Au at 2.98 Å and 4 Y (2 at 3.28 and 2 at 3.40 Å)", "Si1": "1 Si at 2.29 Å, 4 Au (2 at 2.49 and 2 at 2.59 Å) and 4 Y at 3.20 Å", "Si2": "3 Si (1 at 2.29 and 2 at 2.36 Å) and 6 Y (2 at 3.02 and 4 at 3.18 Å)"}, "shortest_distances_of_other_pairs_Å": {"Y–Y": 3.91}, "lowest_mixture_of_other_formulas": [{"formula": "Y3Au4Si4", "space_group": "Immm", "share_of_atoms": 0.458, "formation_energy_eV_per_atom": -0.793, "structure_is_from": "OQMD"}, {"formula": "Y3Au2Si4", "space_group": "C2/m", "share_of_atoms": 0.375, "formation_energy_eV_per_atom": -0.88, "structure_is_from": "OQMD"}, {"formula": "Si", "share_of_atoms": 0.167}], "energy_above_that_mixture_meV_per_atom": 107}, "structure": {"cell": {"a": 4.19, "b": 16.952, "c": 4.227}, "sites": [["Y", "4c", 0, 0.0969, 0.25], ["Au", "4c", 0, 0.7548, 0.25], ["Si", "4c", 0, 0.3337, 0.25], ["Si", "4c", 0, 0.4688, 0.25]], "relaxed_in": "r²SCAN", "before_relaxation": {"source": "a calculated one from the Alexandria database", "space_group": "Cmcm", "cell": {"a": 4.179, "b": 17, "c": 4.285}, "sites": [["Y", "4c", 0, 0.0965, 0.25], ["Au", "4c", 0, 0.7532, 0.25], ["Si", "4c", 0, 0.3348, 0.25], ["Si", "4c", 0, 0.4701, 0.25]]}}, "notes_on_the_results": {"notes": ["No lower state came from starting with parallel spins.", "Its electrons could fill whole bands, but these overlap the next by at least 1.52 eV."]}, "run_times": {"relaxation_and_ground_state": ["The learned potential PET-MAD, first guess at the structure, which DFT may not use (8 atoms): 22 s on 4 vCPUs (AMD EPYC).", "Our DFT code, r²SCAN single point, 5 runs (8 atoms): from 7 s (280 k-points, light settings) to 24 s (576 k-points) on 4 vCPUs, summing to 83 s.", "Our DFT code, r²SCAN relaxation, 2 runs (8 atoms, 5 steps): 7 s (576 k-points) and 9 s (280 k-points) on 16 vCPUs.", "Our DFT code, r²SCAN single point with band energies (8 atoms, 320 k-points, bands at 281 k-points): 8 s on 16 vCPUs (Intel Xeon).", "Our DFT code, r²SCAN single point with density of states (8 atoms, 189 k-points, 1,512-point k-mesh for the density of states): 8 s on 16 vCPUs (Intel Xeon).", "Our DFT code, r²SCAN+SOC single point with density of states (8 atoms, 189 k-points, 1,512-point k-mesh for the density of states): 24 s on 16 vCPUs (Intel Xeon).", "Together these used 22 vCPU-minutes."]}}